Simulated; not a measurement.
{"formula": "MgZn7Se8", "space_group": "F-43m", "property": "a dopant's or impurity's charge states, levels and formation energy", "of": {"defect": "Ge on Se's site", "site": ["Se", "16e", 0.6251, 0.6251, 0.6251]}, "series": ["Guests on Se's site in MgZn7Se8 (F-43m)", "Ge on Se's site in different crystals"], "results": {"r²SCAN": {"method": {"name": "r²SCAN supercell at one k-point, searched from several starting structures in PBEsol, corrected for its size, and set against HSE06's band edges, with the energies of the states that are stable or nearly so from a larger supercell of 128 atoms", "program": "VASP 6.6.1 for the supercells and the alignment of the band edges, and our DFT code for the host's permittivities, gap in HSE06 and competing phases, with our own scripts for the search, the relaxations and the size correction", "known_error": "As it's run here, against 16 measured levels of s and p elements on a site (12 in Si or Ge), this method was 0.09 eV off on average, or 7% of the gap (34% at worst), where guessing mid-gap is 31% off. That passed our mark. It gave no value for 2 more. The tests of the method as it's run here weren't blind: the calculation, and our rules for which values count, were refined after results on those cases had been seen, though nothing was fitted to them. Localised holes have come out as much as 0.8 eV too deep, which for Zn in Ga₂O₃ was 108% of the measured depth. Formation energies were checked only for 8 interstitial 3d metals in Si, and were 0.43 eV (16%) from measured ones on average, and mostly too low.", "formation_energies": "They are VASP's, all raised by 0.03 eV, which is our DFT code's difference from it on single points at a charge of 0, each with its own elements. That is because VASP's PAW files here are lighter."}, "values": {"host_band_gap_in_HSE06_eV": 2.5, "stable_charges": [4, 2, 1, 0, -1, -2], "further_charges_may_be_stable": true, "transition_levels": [{"charges": "+4/+2", "above_valence_band_eV": 0.31, "below_conduction_band_eV": 2.19}, {"charges": "+2/+1", "above_valence_band_eV": 0.43, "below_conduction_band_eV": 2.06}, {"charges": "+1/0", "above_valence_band_eV": 0.67, "below_conduction_band_eV": 1.82}, {"charges": "0/-1", "above_valence_band_eV": null, "below_conduction_band_eV": null}, {"charges": "-1/-2", "rests_on": "the carrier's orbital in the distorted cell without it, which avoids self-interaction", "above_valence_band_eV": 2.11, "below_conduction_band_eV": 0.38, "kind": "hole localised at the defect"}], "formation_energy_with_fermi_level_at_valence_band_top_eV": {"+4": 0.57, "+3": 0.91, "+2": 1.18, "+1": 1.62, "0": 2.29, "-1": 3.62, "-2": 5.74}, "formation_energy_with_fermi_level_in_mid_gap_eV": 2.29, "growth_for_these_energies": {"favours_the_defect": "most", "chemical_potentials_from_elements_at_0_K_eV": {"Ge": 0.0, "Se": -1.7}, "in_equilibrium_with": ["the phases into which the crystal would decompose, in its place", "elemental Ge", "elemental Zn", "solid ZnSe from the Materials Project"]}, "unpaired_electrons": {"+4": 0, "+2": null, "+1": null, "0": 2, "-1": 1, "-2": 0}, "capture_of_a_carrier": {"charge_before": 1, "captures": "electron", "zero_phonon_line_eV": 1.82, "relaxation_energy_eV": 0.74, "mean_phonon_energy_meV": 13, "huang_rhys_factor": 58.1, "classical_barrier_to_nonradiative_capture_eV": 0.4, "emission_peak_if_radiative_eV": 1.08, "emission_width_at_300_K_eV": 0.47}}, "bader_charges": {"method": "Bader's partition of r²SCAN's density in our DFT code, on VASP's structures and spins, in units of e. They are usually much smaller than formal charges.", "by_the_cell's_charge": {"+4": {"guest": 0.67, "atom_that_it_replaces": -0.84, "nearest_neighbours": [{"element": "Zn", "count": 1, "mean_charge": 0.82, "in_the_perfect_crystal": 0.84}, {"element": "Se", "count": 3, "mean_charge": -0.88, "in_the_perfect_crystal": -0.97}]}, "+2": {"guest": 0.19, "atom_that_it_replaces": -0.84, "nearest_neighbours": [{"element": "Zn", "count": 2, "mean_charge": 0.68, "in_the_perfect_crystal": 0.84}, {"element": "Se", "count": 1, "mean_charge": -0.76, "in_the_perfect_crystal": -0.84}]}, "+1": {"guest": -0.08, "atom_that_it_replaces": -0.84, "nearest_neighbours": [{"element": "Zn", "count": 3, "mean_charge": 0.68, "in_the_perfect_crystal": 0.84}]}, "0": {"guest": -0.33, "atom_that_it_replaces": -0.84, "nearest_neighbours": [{"element": "Zn", "count": 4, "mean_charge": 0.67, "in_the_perfect_crystal": 0.84}]}, "−2": {"guest": -0.51, "atom_that_it_replaces": -0.84, "nearest_neighbours": [{"element": "Zn", "count": 4, "mean_charge": 0.56, "in_the_perfect_crystal": 0.84}]}}}, "second_code": {"method": "Our DFT code repeated the stable states in r²SCAN as single points on VASP's structures and spins, with its own PAW files and its own energies of the elements. It then searched each for a lower electronic state, with the spin free and the atoms held. The structures, the band edges, any change in a larger supercell and any hydrogen-like estimate are taken from the first calculation, so those aren't checked. For a localised carrier only the closed shell at its structure was repeated, since its energy is taken from that.", "levels_above_valence_band": {"(+4/+2)": {"VASP_eV": 0.31, "dft_eV": 0.33, "difference_as_percent_of_the_gap": 0.9}, "(+2/+1)": {"VASP_eV": 0.43, "dft_eV": 0.46, "difference_as_percent_of_the_gap": 0.9}, "(+1/0)": {"VASP_eV": 0.67, "dft_eV": 0.66, "difference_as_percent_of_the_gap": -0.4}, "(−1/−2)": {"VASP_eV": 2.11, "dft_eV": 2.1, "difference_as_percent_of_the_gap": -0.6}}, "formation_energy_from_the_elements_in_mid_gap": {"VASP_eV": 3.96, "dft_eV": 3.99, "difference_as_percent": 0.8}, "search_by_charge": {"+4": "It found no state more than 0.05 eV lower.", "+2": "It found no state more than 0.05 eV lower.", "+1": "It found no state more than 0.05 eV lower.", "0": "It found no state more than 0.05 eV lower.", "−2": "It found no state more than 0.05 eV lower."}}, "g0w0": {"method": "Our DFT code ran G₀W₀ from r²SCAN, without spin–orbit coupling, on the host's own cell, with a k-mesh of 2×2×2, and on the defect's closed shells, with the supercell's 64 sites and one k-point. A closed shell's quasiparticle gives the level with the atoms held, and our own code corrects that for the cell's size, taking its charge as a point. VASP's energy of the relaxation that follows is added where an electron leaves, and subtracted where one arrives. A level that takes several electrons at once is the mean of its steps. These levels weren't converged in the cell's size or checked against measurements, and a d or f level can depend strongly on the functional from which G₀W₀ starts.", "host's_gap_eV": 2.88, "levels": {"(+4/+2)": {"r²SCAN's_level_as_percent_of_HSE06's_gap": 12, "G₀W₀'s_level_above_its_valence_band_eV": 0.49, "as_percent_of_its_gap": 17, "steps": [{"from_charge": 4, "to_charge": 3, "G₀W₀'s_level_with_the_atoms_held_eV": 1.39, "r²SCAN's_relaxation_energy_eV": 0.59, "change_in_a_larger_supercell_eV": -0.19}, {"from_charge": 2, "to_charge": 3, "G₀W₀'s_level_with_the_atoms_held_eV": -0.19, "r²SCAN's_relaxation_energy_eV": 0.54, "change_in_a_larger_supercell_eV": 0.02}]}, "(+2/+1)": {"r²SCAN's_level_as_percent_of_HSE06's_gap": 17, "G₀W₀'s_level_above_its_valence_band_eV": 0.75, "as_percent_of_its_gap": 26, "steps": [{"from_charge": 2, "to_charge": 1, "G₀W₀'s_level_with_the_atoms_held_eV": 1.75, "r²SCAN's_relaxation_energy_eV": 1.01, "change_in_a_larger_supercell_eV": 0.01}]}}}}, "HSE06": {"method": {"name": "HSE06 supercell at one k-point, with the atoms relaxed from where r²SCAN left them after a search in PBEsol, and corrected for its size, with r²SCAN's changes of energy in a larger supercell of 128 atoms", "program": "Our DFT code, after the semilocal runs in VASP 6.6.1, with our own scripts for the search, the relaxations and the size correction", "known_error": "As it's run here, against 18 measured levels of s and p elements on a site (13 in Si or Ge), this method was 0.08 eV off on average, or 9% of the gap (36% at worst), and mostly too high, where guessing mid-gap is 32% off. That passed our mark. The tests of the method as it's run here weren't blind: the calculation, and our rules for which values count, were refined after results on those cases had been seen, though nothing was fitted to them. It usually binds a localised hole less deeply than the study in r²SCAN does."}, "values": {"host_band_gap_eV": 2.5, "stable_charges": [4, 2, 1, 0, -1, -2], "further_charges_may_be_stable": true, "transition_levels": [{"charges": "+4/+2", "above_valence_band_eV": 0.4, "below_conduction_band_eV": 2.1}, {"charges": "+2/+1", "above_valence_band_eV": 0.61, "below_conduction_band_eV": 1.89}, {"charges": "+1/0", "above_valence_band_eV": 0.76, "below_conduction_band_eV": 1.73}, {"charges": "0/-1", "above_valence_band_eV": 1.39, "below_conduction_band_eV": 1.11}, {"charges": "-1/-2", "above_valence_band_eV": 2.16, "below_conduction_band_eV": 0.34}], "capture_of_a_carrier": {"charge_before": -1, "captures": "hole", "zero_phonon_line_eV": 1.39, "relaxation_energy_eV": 0.42, "mean_phonon_energy_meV": 23, "huang_rhys_factor": 18.3, "classical_barrier_to_nonradiative_capture_eV": 0.57, "emission_peak_if_radiative_eV": 0.97, "emission_width_at_300_K_eV": 0.36}}}, "DD-RSH-CAM": {"method": {"name": "DD-RSH-CAM supercell at one k-point, with the atoms relaxed from where r²SCAN left them after a search in PBEsol, and corrected for its size, with r²SCAN's changes of energy in a larger supercell of 128 atoms", "program": "Our DFT code, after the semilocal runs in VASP 6.6.1, with our own scripts for the search, the relaxations and the size correction", "known_error": "As it's run here, against 16 measured levels of s and p elements on a site (13 in Si or Ge), this method was 0.10 eV off on average, or 10% of the gap (42% at worst), and mostly too high, where guessing mid-gap is 31% off. That passed our mark. It gave no value for 2 more. The tests of the method as it's run here weren't blind: the calculation, and our rules for which values count, were refined after results on those cases had been seen, though nothing was fitted to them. Localised holes have come out over 1 eV too deep, which for Li in MgO is over 150% of the measured depth."}, "values": {"host_band_gap_eV": 3.2, "stable_charges": [4, 2, 1, 0, -1, -2], "further_charges_may_be_stable": true, "transition_levels": [{"charges": "+4/+2", "above_valence_band_eV": 0.74, "below_conduction_band_eV": 2.46}, {"charges": "+2/+1", "above_valence_band_eV": 0.85, "below_conduction_band_eV": 2.35}, {"charges": "+1/0", "above_valence_band_eV": 1.15, "below_conduction_band_eV": 2.05}, {"charges": "0/-1", "above_valence_band_eV": 1.8, "below_conduction_band_eV": 1.41}, {"charges": "-1/-2", "above_valence_band_eV": 2.61, "below_conduction_band_eV": 0.6}], "capture_of_a_carrier": {"charge_before": -1, "captures": "hole", "zero_phonon_line_eV": 1.8, "relaxation_energy_eV": 0.44, "mean_phonon_energy_meV": 23, "huang_rhys_factor": 18.9, "classical_barrier_to_nonradiative_capture_eV": 1.05, "emission_peak_if_radiative_eV": 1.36, "emission_width_at_300_K_eV": 0.37}}}}, "agreement": "The functionals r²SCAN, HSE06 and DD-RSH-CAM agree that this defect can turn positive (a donor level) or negative (an acceptor level), and that it is stable at a charge of +4, +2, +1, 0, −1 and −2. A level counts here however deep it is, and needn't dope the crystal. Further charges may be stable in each. Of the levels that can be compared, (+4/+2) differs most: r²SCAN, HSE06 and DD-RSH-CAM put it 12%, 16% and 23% of the way up their gaps, and differ by 11% of the gap. Levels that aren't settled in r²SCAN are left out of this comparison, and may differ more. These results aren't independent: the hybrids start from r²SCAN's structures and spins, or from each other's, and try no other charge, and r²SCAN takes HSE06's band edges. At a charge of +1 their spins differ, with a net moment of 1 μB in r²SCAN, 3 μB in HSE06 and 3 μB in DD-RSH-CAM.", "formation_energy_from_the_elements_in_mid_gap": {"about": "The guest comes from its element at 0 K, and any atom that it replaces returns to its own, so no compound limits their chemical potentials. The Fermi level is in the middle of HSE06's gap, and each method has its own lowest charge there. The elements have r²SCAN's structures and magnetic orders in each method, but for weak moments and moves worth under 0.05 eV, and any change that r²SCAN found in a larger supercell is added in each. Unless it's noted otherwise, the r²SCAN and rev-vdW-DF2 values are VASP's, shifted by our DFT code's difference from it on single points in r²SCAN. The HSE06 value comes from the same code and supercells as its levels, with no dispersion forces. The rev-vdW-DF2 value comes from single points in VASP on r²SCAN's structures and spins, at each charge within 0.5 eV of the lowest in r²SCAN. HSE06's and rev-vdW-DF2's formation energies haven't been checked against measurements.", "r²SCAN": {"program": "VASP, shifted towards our DFT code", "charge": 0, "energy_eV": 3.99}, "HSE06": {"program": "our DFT code", "charge": 0, "energy_eV": 4.22, "by_charge_with_fermi_level_at_valence_band_top_eV": {"+4": 2.06, "+2": 2.85, "+1": 3.46, "0": 4.22, "−1": 5.61, "−2": 7.76}}, "rev-vdW-DF2": {"program": "VASP, shifted towards our DFT code", "charge": 0, "energy_eV": 3.61}, "agreement": {"on_the_sign": "they agree", "spread_eV": 0.61, "spread_as_percent_of_the_mean_size": 15}}, "explaining_quantities": {"about": "These are for the first supercell, and the charges that came out stable, except those whose energy is only an estimate. Each functional relaxes from the last one's structure, and stops once it's predicted to gain under 8 meV more (16 in r²SCAN, after its first step), so distances may be a few hundredths of an Å off its own minimum, or still the last one's. One k-point can split bonds that should be equal, by as much as 6% for a soft centre in a narrow gap, and so a splitting of that size doesn't show a real distortion. A guest's move off its site may be false too. Orbitals are Kohn–Sham ones at the supercell's one k-point, which misses the band edges, and count from that functional's own valence-band top with no correction for the cell's charge, so they aren't transition levels. The nearest atoms needn't all be bonded.", "host_band_edges_on_r²SCAN's_structure_with_the_mean_potentials_aligned": {"r²SCAN": {"valence_band_top_eV": 0.0, "conduction_band_bottom_eV": 1.95}, "HSE06": {"valence_band_top_eV": -0.34, "conduction_band_bottom_eV": 2.16}}, "host_static_permittivity_in_r²SCAN_principal_values": [9.2, 9.2, 9.2], "r²SCAN": {"moments_and_shares": "within VASP's atomic spheres", "nearest_atoms_of_the_replaced_atom_Å": {"Zn": [2.47, 2.47, 2.47, 2.47]}, "by_charge": {"+4": {"nearest_atoms_Å": {"Se": [2.57, 2.58, 2.58], "Zn": [3.08, 3.17, 3.18]}, "guest_off_its_site_Å": 1.98, "largest_move_of_a_host_atom_Å": 0.67, "the_cell's_moment_μB": 0, "highest_filled_orbital": {"eV": -0.28, "percent_on_the_guest": 0}, "lowest_empty_orbital": {"eV": 1.62, "percent_on_the_guest": 38}}, "+2": {"is_settled": false, "nearest_atoms_Å": {"Zn": [2.4, 2.43, 3.11], "Se": [2.55]}, "guest_off_its_site_Å": 1.09, "largest_move_of_a_host_atom_Å": 0.73, "the_cell's_moment_μB": 0, "highest_filled_orbital": {"eV": 0.27, "percent_on_the_guest": 31}, "lowest_empty_orbital": {"eV": 1.39, "percent_on_the_guest": 48}}, "+1": {"is_settled": false, "nearest_atoms_Å": {"Zn": [2.39, 2.5, 2.5, 3.49]}, "guest_off_its_site_Å": 0.45, "largest_move_of_a_host_atom_Å": 0.57, "the_cell's_moment_μB": 1, "moment_on_the_guest_μB": 0.25, "highest_filled_orbital": {"eV": 0.15, "percent_on_the_guest": 23}, "lowest_empty_orbital": {"eV": 0.85, "percent_on_the_guest": 34}}, "0": {"no_atom_moved_in_this_functional": true, "nearest_atoms_Å": {"Zn": [2.38, 2.52, 2.53, 2.53]}, "guest_off_its_site_Å": 0.1, "largest_move_of_a_host_atom_Å": 0.09, "the_cell's_moment_μB": 2, "moment_on_the_guest_μB": 0.49, "highest_filled_orbital": {"eV": 0.36, "percent_on_the_guest": 34}, "lowest_empty_orbital": {"eV": 1.16, "percent_on_the_guest": 34}}, "-1": {"nearest_atoms_Å": {"Zn": [2.35, 2.37, 2.37, 2.49]}, "guest_off_its_site_Å": 0.07, "largest_move_of_a_host_atom_Å": 0.18, "percent_of_the_trapped_carrier_on_the_guest": 33}, "-2": {"nearest_atoms_Å": {"Zn": [2.32, 2.32, 2.32, 2.33]}, "guest_off_its_site_Å": 0.04, "largest_move_of_a_host_atom_Å": 0.18, "the_cell's_moment_μB": 0, "highest_filled_orbital": {"eV": 1.09, "percent_on_the_guest": 29}, "lowest_empty_orbital": {"eV": 2.97, "percent_on_the_guest": 2}}}}, "HSE06": {"moments_and_shares": "Hirshfeld's and Voronoi's, in our DFT code", "nearest_atoms_of_the_replaced_atom_Å": {"Zn": [2.47, 2.47, 2.47, 2.47]}, "by_charge": {"+4": {"nearest_atoms_Å": {"Se": [2.56, 2.56, 2.57], "Zn": [3.1, 3.18, 3.19]}, "guest_off_its_site_Å": 1.99, "largest_move_of_a_host_atom_Å": 0.67, "the_cell's_moment_μB": 0, "highest_filled_orbital": {"eV": -0.31, "percent_on_the_guest": 0}, "lowest_empty_orbital": {"eV": 2.21, "percent_on_the_guest": 29}}, "+2": {"nearest_atoms_Å": {"Zn": [2.43, 2.46], "Se": [2.51, 3.05]}, "guest_off_its_site_Å": 1.14, "largest_move_of_a_host_atom_Å": 0.75, "the_cell's_moment_μB": 0, "highest_filled_orbital": {"eV": 0.45, "percent_on_the_guest": 32}, "lowest_empty_orbital": {"eV": 2.11, "percent_on_the_guest": 47}}, "+1": {"nearest_atoms_Å": {"Zn": [2.66, 2.66, 2.66, 2.69]}, "guest_off_its_site_Å": 0.02, "largest_move_of_a_host_atom_Å": 0.21, "the_cell's_moment_μB": 3, "moment_on_the_guest_μB": 1.43, "highest_filled_orbital": {"eV": 0.14, "percent_on_the_guest": 27}, "lowest_empty_orbital": {"eV": 1.58, "percent_on_the_guest": 40}}, "0": {"nearest_atoms_Å": {"Zn": [2.39, 2.56, 2.57, 2.57]}, "guest_off_its_site_Å": 0.12, "largest_move_of_a_host_atom_Å": 0.11, "the_cell's_moment_μB": 2, "moment_on_the_guest_μB": 0.86, "highest_filled_orbital": {"eV": 0.54, "percent_on_the_guest": 35}, "lowest_empty_orbital": {"eV": 1.82, "percent_on_the_guest": 36}}, "-1": {"nearest_atoms_Å": {"Zn": [2.37, 2.39, 2.39, 2.52]}, "guest_off_its_site_Å": 0.09, "largest_move_of_a_host_atom_Å": 0.18, "the_cell's_moment_μB": 1, "moment_on_the_guest_μB": 0.41, "highest_filled_orbital": {"eV": 0.94, "percent_on_the_guest": 31}, "lowest_empty_orbital": {"eV": 2.06, "percent_on_the_guest": 34}}, "-2": {"nearest_atoms_Å": {"Zn": [2.34, 2.34, 2.34, 2.34]}, "guest_off_its_site_Å": 0.03, "largest_move_of_a_host_atom_Å": 0.15, "the_cell's_moment_μB": 0, "highest_filled_orbital": {"eV": 1.27, "percent_on_the_guest": 31}, "lowest_empty_orbital": {"eV": 3.54, "percent_on_the_guest": 1}}}}, "DD-RSH-CAM": {"moments_and_shares": "Hirshfeld's and Voronoi's, in our DFT code", "nearest_atoms_of_the_replaced_atom_Å": {"Zn": [2.47, 2.47, 2.47, 2.47]}, "by_charge": {"+4": {"nearest_atoms_Å": {"Se": [2.54, 2.54, 2.55], "Zn": [3.1, 3.17]}, "guest_off_its_site_Å": 2.0, "largest_move_of_a_host_atom_Å": 0.66, "the_cell's_moment_μB": 0, "highest_filled_orbital": {"eV": -0.32, "percent_on_the_guest": 0}, "lowest_empty_orbital": {"eV": 2.74, "percent_on_the_guest": 28}}, "+2": {"nearest_atoms_Å": {"Zn": [2.45, 2.49], "Se": [2.51, 3.01]}, "guest_off_its_site_Å": 1.15, "largest_move_of_a_host_atom_Å": 0.76, "the_cell's_moment_μB": 0, "highest_filled_orbital": {"eV": 0.62, "percent_on_the_guest": 35}, "lowest_empty_orbital": {"eV": 2.66, "percent_on_the_guest": 46}}, "+1": {"nearest_atoms_Å": {"Zn": [2.68, 2.68, 2.68, 2.71]}, "guest_off_its_site_Å": 0.01, "largest_move_of_a_host_atom_Å": 0.23, "the_cell's_moment_μB": 3, "moment_on_the_guest_μB": 1.49, "highest_filled_orbital": {"eV": 0.19, "percent_on_the_guest": 31}, "lowest_empty_orbital": {"eV": 2.15, "percent_on_the_guest": 41}}, "0": {"nearest_atoms_Å": {"Zn": [2.42, 2.58, 2.59, 2.59]}, "guest_off_its_site_Å": 0.13, "largest_move_of_a_host_atom_Å": 0.12, "the_cell's_moment_μB": 2, "moment_on_the_guest_μB": 0.91, "highest_filled_orbital": {"eV": 0.76, "percent_on_the_guest": 37}, "lowest_empty_orbital": {"eV": 2.43, "percent_on_the_guest": 38}}, "-1": {"nearest_atoms_Å": {"Zn": [2.38, 2.4, 2.41, 2.52]}, "guest_off_its_site_Å": 0.1, "largest_move_of_a_host_atom_Å": 0.18, "the_cell's_moment_μB": 1, "moment_on_the_guest_μB": 0.43, "highest_filled_orbital": {"eV": 1.14, "percent_on_the_guest": 34}, "lowest_empty_orbital": {"eV": 2.67, "percent_on_the_guest": 36}}, "-2": {"nearest_atoms_Å": {"Zn": [2.35, 2.35, 2.36, 2.36]}, "guest_off_its_site_Å": 0.03, "largest_move_of_a_host_atom_Å": 0.14, "the_cell's_moment_μB": 0, "highest_filled_orbital": {"eV": 1.52, "percent_on_the_guest": 33}, "lowest_empty_orbital": {"eV": 4.24, "percent_on_the_guest": 1}}}}}, "structure": {"host": {"relaxed_in": "r²SCAN", "relaxed_by": "our DFT code", "cell": {"a": 11.404}, "sites": [["Mg", "4a", 0, 0, 0], ["Zn", "4b", 0.5, 0.5, 0.5], ["Zn", "24g", 0.0001, 0.25, 0.25], ["Se", "16e", 0.128, 0.128, 0.128], ["Se", "16e", 0.6251, 0.6251, 0.6251]], "starting_structure": "an ordered model of a disordered alloy, made by putting other elements into a structure from the Materials Project or the Crystallography Open Database and relaxing it with the learned potential PET-OMat"}, "defect_in_r²SCAN": {"supercell_vectors_Å": [[0.0, 11.404, 0.0], [-11.404, 0.0, 0.0], [0.0, 0.0, 11.404]], "the_16_nearest_atoms_from_the_guest_by_charge_Å": {"+4": [["Se", -1.66, 1.08, 1.64], ["Se", 1.08, -1.66, 1.65], ["Se", -1.68, -1.67, -1.02], ["Zn", -0.62, -0.61, -2.96], ["Zn", 3.04, -0.59, 0.69], ["Zn", -0.6, 3.04, 0.69], ["Zn", -0.3, -3.33, 0.34], ["Zn", -3.34, -0.3, 0.34], ["Mg", -0.28, -0.28, 3.36], ["Se", 1.2, -1.72, -3.96], ["Se", -1.73, 1.21, -3.96], ["Se", 3.99, -1.75, -1.1], ["Se", -1.76, 4.0, -1.1], ["Se", 4.02, 1.22, 1.8], ["Se", 1.21, 4.04, 1.8], ["Se", 1.2, -4.53, -1.07]], "+2, not settled": [["Zn", 0.57, -2.14, 0.94], ["Zn", 0.86, 1.03, -2.03], ["Se", -0.45, 1.88, 1.66], ["Zn", -2.67, 1.19, 1.05], ["Se", 2.25, -0.52, 2.09], ["Se", 2.4, 2.48, -0.75], ["Zn", 0.83, 0.81, 3.59], ["Zn", 3.69, 0.98, 0.72], ["Zn", 0.85, 3.79, 0.59], ["Se", 2.03, -3.35, -0.6], ["Zn", -2.41, -2.24, -2.42], ["Se", 2.11, -0.44, -3.55], ["Se", -0.62, 2.3, -3.5], ["Se", -0.74, -3.54, 2.3], ["Se", -3.68, -0.56, 2.21], ["Se", -3.67, 2.36, -0.71]], "+1, not settled": [["Zn", 1.18, 1.17, -1.71], ["Zn", -1.81, 1.11, 1.31], ["Zn", 1.12, -1.81, 1.31], ["Zn", -2.04, -2.04, -1.97], ["Se", -0.26, 2.56, 2.61], ["Se", 2.56, -0.26, 2.61], ["Se", 2.61, 2.61, -0.25], ["Se", -3.16, 2.51, -0.17], ["Se", 2.52, -3.16, -0.17], ["Se", -0.22, 2.57, -3.15], ["Se", 2.57, -0.22, -3.15], ["Se", -0.27, -3.23, 2.66], ["Se", -3.23, -0.27, 2.66], ["Zn", 1.18, 4.0, 1.18], ["Zn", 4.0, 1.17, 1.18], ["Zn", 1.17, 1.17, 4.07]], "0": [["Zn", 1.36, 1.37, -1.39], ["Zn", 1.3, -1.54, 1.52], ["Zn", -1.52, -1.53, -1.32], ["Zn", -1.53, 1.32, 1.52], ["Se", 2.82, 2.82, 0.03], ["Se", 2.79, 0.0, -2.87], ["Se", 2.77, -0.06, 2.89], ["Se", 0.0, 2.79, -2.87], ["Se", -0.06, 2.78, 2.89], ["Se", 2.74, -2.94, 0.08], ["Se", -2.94, 2.74, 0.08], ["Se", -2.9, -0.05, -2.79], ["Se", -0.05, -2.9, -2.79], ["Se", -2.94, -2.94, 0.08], ["Se", -2.99, -0.05, 2.9], ["Se", -0.05, -2.99, 2.9]], "-1": [["Zn", 1.33, 1.34, -1.39], ["Zn", 1.31, -1.51, 1.26], ["Zn", -1.52, 1.31, 1.25], ["Zn", -1.5, -1.47, -1.34], ["Se", -0.08, 2.78, 2.8], ["Se", 2.78, -0.07, 2.8], ["Se", 2.83, 2.84, -0.02], ["Se", -0.04, -2.88, -2.84], ["Se", 2.79, 0.01, -2.93], ["Se", 0.01, 2.8, -2.93], ["Se", -2.89, -0.03, -2.85], ["Se", 0.01, -2.96, 2.81], ["Se", -2.97, 0.02, 2.81], ["Se", 2.82, -2.98, -0.01], ["Se", -2.99, 2.83, -0.01], ["Se", -2.94, -2.92, 0.03]], "-2": [["Zn", -1.32, -1.31, -1.39], ["Zn", 1.33, 1.33, -1.36], ["Zn", 1.37, -1.36, 1.3], ["Zn", -1.35, 1.37, 1.3], ["Se", -2.85, -2.85, -0.06], ["Se", 0.07, -2.9, 2.8], ["Se", -2.91, 0.08, 2.8], ["Se", 2.89, -0.01, 2.85], ["Se", -0.01, 2.89, 2.85], ["Se", 2.87, 2.87, -0.04], ["Se", 2.83, 0.05, -2.94], ["Se", 0.05, 2.83, -2.94], ["Se", -2.92, 2.87, 0.01], ["Se", 2.87, -2.92, 0.01], ["Se", 0.0, -2.88, -2.92], ["Se", -2.88, 0.0, -2.92]]}}}, "notes": {"on all the methods": ["Charges from +4 to −2 were calculated, in a supercell of 64 atoms whose images lie 11.4 Å apart. There, at one mean-value k-point, away from Γ, VASP relaxed 142 defect structures with PBEsol, and then, with r²SCAN, the best at each charge that the defect held. A relaxation stops, often at its first step in the second functional, once it is predicted to gain under 4 meV more in the first or 8 meV in the second (16 after its first step), and that gain is counted. One that runs out of steps may have up to 50 meV left. The size correction (after Kumagai and Oba) uses a static permittivity of 9.2. Of the structures in PBEsol, 52 began from random distortions on the reported site, at charges of +4, +3, +2, +1, 0, −1 and −2. Where PBEsol left other forms near the best there, the lowest few were relaxed in r²SCAN too. Last, 13 in PBEsol began from the best structure of a nearby charge. That stage found no clearly lower state that is counted. Since the first supercell's size can decide between close structures, eight more of them, at charges of +4, +3, +2 and +1, were relaxed in r²SCAN in a larger one too. No clearly lower state came of that. Each of two sites of Se had its own search through the charges. The numbers here are for the site Se2, on which the defect costs least in r²SCAN, to within 0.05 eV, at a charge of 0.", "The levels on the other site are only for information, and are from r²SCAN's energies in the first supercell, counted from HSE06's valence-band top. On Se1 it costs 0.24 eV more in mid-gap, and has (+4/+2) at 0.32 eV; (+2/+1) at 0.64 eV; (+1/0) at 0.71 eV; (0/−1) at 1.41 eV.", "No charge more positive than +4 was calculated, though it may reach one, so a level may be missing, and the formation energy too high.", "Only the nearest neighbours are listed, so longer bonds may be left out.", "An element's sites are numbered in the order in which the structure lists them.", "Every value leaves out spin–orbit coupling, which in r²SCAN narrows the host's gap by 0.12 eV (6%).", "The host was relaxed with its symmetry kept. On a coarser k-mesh that both codes took, VASP's gap with the supercell's PAW files differs from our DFT code's in HSE06 by −0.019 eV (−0.7%), and in DD-RSH-CAM by −0.023 eV (−0.7%).", "DD-RSH-CAM's share of exact exchange comes from the electronic permittivity in r²SCAN, and wasn't made self-consistent. Fitted to the screening in the random-phase approximation on r²SCAN's bands, its inverse range is 1.22 Å⁻¹.", "The search can still miss a lower structure. In 91 settled defects of a random sample, twelve further random starting structures at each charge that they held lowered the least energy at some Fermi level by over 0.1 eV in 11, in r²SCAN's first supercell. The median of those falls was 0.4 eV (17% of the gap), and the largest 1.9 eV. Counting unstable charges too, 27 of 424 states fell by over 0.1 eV. This record's values include no such further random structures.", "To scale any error here, 0.1 eV is 4% of this crystal's gap in HSE06. The tests and other runs of ours that the methods' notes cite mostly used earlier builds of the programs."], "on r²SCAN": ["Aligned by the mean electrostatic potential, HSE06's valence-band top lies 0.34 eV below r²SCAN's, and its conduction-band bottom 0.20 eV above r²SCAN's, whose gap is 1.95 eV with the supercell's settings. Unless it is said below, a deep level stays put while those edges move, so its depth changes by that edge's shift.", "With r²SCAN, VASP also relaxed the states that are stable or nearly so in a larger supercell, of 128 atoms whose images lie 16.1 Å apart, and corrected them likewise. That changed their energies by +0.35 eV at +4, +0.16 eV at +3, +0.18 eV at +2, +0.19 eV at +1, +0.11 eV at 0, +0.07 eV at −1, +0.02 eV at −1 with the hole trapped and +0.11 eV at −2. The results include those changes, while the structures and the relaxation that follows a capture are the first cell's. Any other charge takes the change of the nearest one that was repeated without a trapped carrier. Counting from the valence-band top, the first cell alone gave (+4/+2) at 0.39 eV; (+2/+1) at 0.42 eV; (+1/0) at 0.76 eV; (0/−1) at 1.42 eV; (−1/−2) at 2.02 eV. A still larger cell might move the formation energy by up to as much again, either way.", "The level (+4/+2) takes more than one electron at once, but there the charge +3 lies 0.03 eV higher, so near that a negative U isn't shown. The level (0/−1) isn't settled, since if the localised hole comes out too deep, it comes out too near the valence band. The crossing (0/−2) doesn't depend on that, and lies 1.72 eV above the valence-band top. At the level (−1/−2) the hole is localised on and around one Ge (one with 4 Zn neighbours). Its energy is taken from the orbital that it empties, in the distorted cell with that orbital filled, since r²SCAN would spread it out, and moves with the valence-band top from r²SCAN to HSE06.", "At a charge of −2, it has 4 Zn at 2.32 Å, where Se had 4 Zn at 2.47 Å. At a charge of 0, with two unpaired electrons and 40% of the atoms' spin on one Ge, it has 4 Zn at 2.38 to 2.53 Å, where Se had 4 Zn at 2.47 Å. At a charge of +1, with one unpaired electron and 39% of the atoms' spin on one Ge, it has 3 Zn at 2.39 to 2.50 Å, where Se had 4 Zn at 2.47 Å (of which 1 Zn is now 3.49 Å away), and lies 0.4 Å off the site. At a charge of +2, it has 2 Zn at 2.40 to 2.43 Å and 1 Se at 2.55 Å, where Se had 4 Zn at 2.47 Å (of which 2 Zn are now 3.11 to 4.09 Å away), and lies 1.1 Å off the site, and one Se atom has moved 0.7 Å towards the defect's site. At a charge of +4, it has 3 Se at 2.58 Å and 1 Zn at 3.08 Å, where Se had 4 Zn at 2.47 Å (of which 3 Zn are now 3.17 to 5.05 Å away), and lies 2.0 Å off the site. At a charge of −1 the defect has the localised hole. 33% of its orbital is on one Ge, with 18% on one Zn nearby. The Ge's 4 bonds to Zn, of 2.32 Å, lengthen by between 0.03 and 0.17 Å.", "These energies put the crystal 8 meV per atom above its competing phases of other formulas, which is within the functional's error, so it is taken as level with them, which narrows the chemical potentials' range or fixes them.", "At a charge of +1 the defect can capture an electron from the conduction-band bottom, which frees 1.82 eV. The atoms then move, by 6.1 amu^½ Å in mass-weighted distance, and give 0.74 eV to phonons, so the emission peaks at 1.08 eV. Of that relaxation, 0.08 eV is the correction for the cell's size, mostly for the ions' polarisation beyond it. The motion and its forces are only those within the cell. By the forces that set off that motion, the phonons' mean energy is 13 meV, and so the Huang–Rhys factor is 58. That makes the band 0.23 eV wide at half its height in the cold, and 0.47 eV at 300 K. The two states' parabolas cross 0.40 eV up, which is the classical barrier to capture without light. Any error in HSE06's gap passes into these energies. Stiff modes rule the phonons' mean energy, so the Huang–Rhys factor is a lower bound. In our tests of an earlier version of this method in GaN, emission peaks were 0.15 to 0.9 eV too low, or 4 to 26% of its gap.", "The spin isn't settled, since in the first supercell, with two unpaired electrons the charge of +2 lies only about 0.09 eV higher than with none; and with three unpaired electrons the charge of +1 lies only about 0.01 eV higher than with one.", "These numbers aren't settled, and are only for information. Counted from the valence-band top, the runs put the level (0/−1) at 1.33 eV.", "The size correction reaches 2.2 eV in the first supercell, so the energy at a charge of +4 is less sure. The level (+4/+2) lies inside r²SCAN's own valence band, and would leave the gap if it moved with that edge to HSE06's. In GaN, two holes that spread as far over their neighbours as this one still came out about 0.2 eV too deep, or 6% of its gap, in the larger supercell. HSE06 often makes so wide a gap too narrow, by a few tenths of an eV or, in the widest, by over 2 eV, so levels may lie further from one edge or both than is given, and one just inside the true gap may be missed. The edges' error also passes into the formation energies of charged states, and of those with a shallow or localised carrier.", "The chemical potentials rest on energies at 0 K in r²SCAN, by our DFT code, of the elements, the host and any competing phases, each relaxed within its symmetry and searched for lower magnetic states in small cells. Those phases were picked from lists of known and predicted crystals by earlier calculations and learned potentials' estimates, so one may have been missed. Unmeasured cells that seem to be only the host with a little of the guest weren't counted.", "At a charge of +4 it has moved so far that it is really an interstitial beside a vacancy."], "on HSE06": ["Our DFT code then relaxed the perfect cell and ten of the defect's structures in HSE06, on the same lattice. The perfect cell's atoms hardly moved. The valence-band top and the gap of 2.50 eV are HSE06's by our DFT code for the crystal's own cell, whose atoms were relaxed likewise, but on a k-mesh and with its symmetry kept. That hardly changed the gap.", "At each structure's end our DFT code searched for a lower electronic state, with the net spin free. The atoms were held in that search, so it can miss a state that is lower only once they have moved. For the states that count it found none more than 0.03 eV lower.", "With r²SCAN, VASP also relaxed the states that are stable or nearly so in a larger supercell, of 128 atoms whose images lie 16.1 Å apart, and corrected them likewise. That changed their energies by +0.35 eV at +4, +0.16 eV at +3, +0.18 eV at +2, +0.19 eV at +1, +0.11 eV at 0, +0.02 eV at −1 and +0.11 eV at −2. HSE06 wasn't run in that cell, and its energies at those charges are given the same changes. Any other charge takes the change of the nearest one that was repeated without a trapped carrier. Where its own hole is spread and not trapped, that state takes the change of the one without it.", "As the Fermi level rises through the gap, the defect's charge goes from +4 to +2, then +1, then 0, then −1, then −2. (+4/+2) lies 0.40 eV above the valence-band top and 2.10 eV below the conduction-band bottom. It takes more than one electron at once, but there the charge +3 lies 0.04 eV higher, so near that a negative U isn't shown. (+2/+1) lies 0.61 eV above the valence-band top and 1.89 eV below the conduction-band bottom. (+1/0) lies 0.76 eV above the valence-band top and 1.73 eV below the conduction-band bottom. (0/−1) lies 1.39 eV above the valence-band top and 1.11 eV below the conduction-band bottom. (−1/−2) lies 2.16 eV above the valence-band top and 0.34 eV below the conduction-band bottom.", "Counting from the valence-band top, the study from r²SCAN's energies, in the same gap, has (+4/+2) at 0.31 eV; (+2/+1) at 0.43 eV; (+1/0) at 0.67 eV; (0/−1) unsettled at 1.33 eV; (−1/−2) at 2.11 eV. That study's energy at a charge of −1 isn't plain r²SCAN's, whose self-interaction tends to spread a carrier. The trapped hole's energy is taken from its orbital, as calculated in the same structure without that carrier.", "At a charge of −2, it has 4 Zn at 2.34 Å, where Se had 4 Zn at 2.47 Å. At a charge of −1, with one unpaired electron and 58% of the atoms' spin on one Ge and one Zn, it has 4 Zn at 2.37 to 2.52 Å, where Se had 4 Zn at 2.47 Å. At a charge of 0, with two unpaired electrons and 43% of the atoms' spin on one Ge, it has 4 Zn at 2.39 to 2.57 Å, where Se had 4 Zn at 2.47 Å. At a charge of +1, with three unpaired electrons and 48% of the atoms' spin on one Ge, it has 4 Zn at 2.66 to 2.69 Å, where Se had 4 Zn at 2.47 Å. At a charge of +2, it has 2 Zn at 2.44 Å and 1 Se at 2.51 Å, where Se had 4 Zn at 2.47 Å (of which 2 Zn are now 3.16 to 4.16 Å away), and lies 1.1 Å off the site, and one Se atom has moved 0.8 Å towards the defect's site.", "The defect's own relaxation in HSE06 gained 0.01 eV at +4, 0.03 eV at +3, 0.02 eV at +2, 0.02 eV at +1, 0.02 eV at 0, 0.02 eV at −1 and 0.01 eV at −2. With self-interaction taken out, the study in r²SCAN traps a hole 2.11 eV from the valence-band top, at a charge of −1. Methods can differ by half an eV or more on such a carrier, even on one structure.", "At a charge of −1 the defect can capture a hole from the valence-band top, which frees 1.39 eV. The atoms then move, by 3.7 amu^½ Å in mass-weighted distance, and give 0.42 eV to phonons, so the emission peaks at 0.97 eV. Of that relaxation, 0.08 eV is the correction for the cell's size, mostly for the ions' polarisation beyond it. The motion and its forces are only those within the cell. By the forces that set off that motion, the phonons' mean energy is 23 meV, and so the Huang–Rhys factor is 18. That makes the band 0.23 eV wide at half its height in the cold, and 0.36 eV at 300 K. The two states' parabolas cross 0.57 eV up, which is the classical barrier to capture without light. Any error in HSE06's gap passes into these energies. Stiff modes rule the phonons' mean energy, so the Huang–Rhys factor is a lower bound. This hybrid's light, as it's calculated here, wasn't checked against measurement.", "The charge +1 is stable by only 0.08 eV, which is within this method's error, so it may not be stable at all. HSE06 often makes so wide a gap too narrow, by a few tenths of an eV or, in the widest, by over 2 eV, so levels may lie further from one edge or both than is given, and one just inside the true gap may be missed."], "on DD-RSH-CAM": ["Our DFT code then relaxed the perfect cell and ten of the defect's structures in DD-RSH-CAM, on the same lattice. The perfect cell's atoms moved by up to 0.01 Å, which gained 0.02 eV, and the defect's structures were given the same moves beforehand. The valence-band top and the gap of 3.20 eV are DD-RSH-CAM's by our DFT code for the crystal's own cell, whose atoms were relaxed likewise, but on a k-mesh and with its symmetry kept. That hardly changed the gap. DD-RSH-CAM's share of exact exchange falls from 100% at short range to 16% at long range, which is the inverse of the crystal's electronic permittivity, and is half way between at 0.4 Å.", "At each structure's end our DFT code searched for a lower electronic state, with the net spin free. The atoms were held in that search, so it can miss a state that is lower only once they have moved. For the states that count it found none more than 0.03 eV lower.", "With r²SCAN, VASP also relaxed the states that are stable or nearly so in a larger supercell, of 128 atoms whose images lie 16.1 Å apart, and corrected them likewise. That changed their energies by +0.35 eV at +4, +0.16 eV at +3, +0.18 eV at +2, +0.19 eV at +1, +0.11 eV at 0, +0.02 eV at −1 and +0.11 eV at −2. DD-RSH-CAM wasn't run in that cell, and its energies at those charges are given the same changes. Any other charge takes the change of the nearest one that was repeated without a trapped carrier. Where its own hole is spread and not trapped, that state takes the change of the one without it.", "As the Fermi level rises through the gap, the defect's charge goes from +4 to +2, then +1, then 0, then −1, then −2. (+4/+2) lies 0.74 eV above the valence-band top and 2.46 eV below the conduction-band bottom. It takes more than one electron at once, but there the charge +3 lies 0.00 eV higher, so near that a negative U isn't shown. (+2/+1) lies 0.85 eV above the valence-band top and 2.35 eV below the conduction-band bottom. (+1/0) lies 1.15 eV above the valence-band top and 2.05 eV below the conduction-band bottom. (0/−1) lies 1.80 eV above the valence-band top and 1.41 eV below the conduction-band bottom. (−1/−2) lies 2.61 eV above the valence-band top and 0.60 eV below the conduction-band bottom.", "Counting from the valence-band top, the study from r²SCAN's energies, in HSE06's gap of 2.5 eV, has (+4/+2) at 0.31 eV; (+2/+1) at 0.43 eV; (+1/0) at 0.67 eV; (0/−1) unsettled at 1.33 eV; (−1/−2) at 2.11 eV. That puts (+4/+2) 2.19 eV, (+2/+1) 2.06 eV, (+1/0) 1.82 eV and (−1/−2) 0.38 eV below HSE06's conduction-band bottom. That study's energy at a charge of −1 isn't plain r²SCAN's, whose self-interaction tends to spread a carrier. The trapped hole's energy is taken from its orbital, as calculated in the same structure without that carrier.", "At a charge of −2, it has 4 Zn at 2.36 Å, where Se had 4 Zn at 2.47 Å. At a charge of −1, with one unpaired electron and 43% of the atoms' spin on one Ge, it has 4 Zn at 2.38 to 2.52 Å, where Se had 4 Zn at 2.47 Å. At a charge of 0, with two unpaired electrons and 46% of the atoms' spin on one Ge, it has 4 Zn at 2.42 to 2.59 Å, where Se had 4 Zn at 2.47 Å. At a charge of +1, with three unpaired electrons and 50% of the atoms' spin on one Ge, it has 4 Zn at 2.68 to 2.71 Å, where Se had 4 Zn at 2.47 Å. At a charge of +2, it has 2 Zn at 2.45 to 2.49 Å and 1 Se at 2.51 Å, where Se had 4 Zn at 2.47 Å (of which 2 Zn are now 3.16 to 4.12 Å away), and lies 1.2 Å off the site, and one Zn atom has moved 0.8 Å away from the defect's site.", "The defect's own relaxation in DD-RSH-CAM gained 0.02 eV at +4, 0.06 eV at +3, 0.06 eV at +2, 0.04 eV at +1, 0.03 eV at 0, 0.03 eV at −1 and 0.02 eV at −2. With self-interaction taken out, the study in r²SCAN traps a hole 2.11 eV from the valence-band top, at a charge of −1. Methods can differ by half an eV or more on such a carrier, even on one structure.", "At a charge of −1 the defect can capture a hole from the valence-band top, which frees 1.80 eV. The atoms then move, by 3.9 amu^½ Å in mass-weighted distance, and give 0.44 eV to phonons, so the emission peaks at 1.36 eV. Of that relaxation, 0.09 eV is the correction for the cell's size, mostly for the ions' polarisation beyond it. The motion and its forces are only those within the cell. By the forces that set off that motion, the phonons' mean energy is 23 meV, and so the Huang–Rhys factor is 19. That makes the band 0.24 eV wide at half its height in the cold, and 0.37 eV at 300 K. The two states' parabolas cross 1.0 eV up, which is the classical barrier to capture without light. Any error in DD-RSH-CAM's gap passes into these energies. Stiff modes rule the phonons' mean energy, so the Huang–Rhys factor is a lower bound. This hybrid's light, as it's calculated here, wasn't checked against measurement."]}, "run_times": ["HSE06 single point, with a search for lower states, in our DFT code, 2 runs (64 atoms): 235 to 672 s each on 8 vCPUs (AMD EPYC, Intel Xeon).", "HSE06 relaxation, with a search for lower states, in our DFT code, 11 runs (64 atoms): 91 to 1,872 s each on 8 vCPUs (AMD EPYC, Intel Xeon).", "HSE06 band edges of the host in our DFT code (16 atoms): 20 s on 16 vCPUs (AMD EPYC).", "HSE06 relaxation of the host's own cell in our DFT code (16 atoms): 105 s on 8 vCPUs (Intel Xeon).", "HSE06 band edges of the host in our DFT code (16 atoms): 64 s on 8 vCPUs (AMD EPYC).", "DD-RSH-CAM single point, with a search for lower states, in our DFT code, 2 runs (64 atoms): 280 to 653 s each on 8 vCPUs (AMD EPYC, Intel Xeon).", "DD-RSH-CAM relaxation, with a search for lower states, in our DFT code, 11 runs (64 atoms): 210 to 2,076 s each on 8 vCPUs (AMD EPYC, Intel Xeon).", "DD-RSH-CAM band edges of the host in our DFT code (16 atoms): 48 s on 16 vCPUs (AMD EPYC).", "DD-RSH-CAM relaxation of the host's own cell in our DFT code (16 atoms): 224 s on 8 vCPUs (Intel Xeon).", "DD-RSH-CAM band edges of the host in our DFT code (16 atoms): 260 s on 8 vCPUs (Intel Xeon).", "HSE06 single point of a reference in our DFT code, 2 runs (2 to 3 atoms): 16 to 17 s each on 8 vCPUs (AMD EPYC).", "r²SCAN single point, with a search for lower states, in our DFT code, 7 runs (64 atoms): 57 to 287 s each on 8 vCPUs (AMD EPYC, Intel Xeon).", "r²SCAN single point of a reference in our DFT code, 2 runs (2 to 3 atoms): 3 s each on 8 vCPUs (AMD EPYC).", "G₀W₀ of the host in our DFT code (16 atoms): 23 s on 16 vCPUs (AMD EPYC).", "G₀W₀ of a doped supercell in our DFT code, 2 runs (64 atoms): 79 to 82 s each on 16 vCPUs (AMD EPYC)."]}